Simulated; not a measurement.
{"formula": "Ga3AlP4", "space_group": "I-42m", "property": "piezoelectric response", "method": {"name": "r²SCAN, from the Berry phases and stresses of strained cells, the Born charges and the vibrations at Γ, at 0 K", "program": "dft", "known_error": "In our tests of r²SCAN on three crystals like wurtzite, d₃₃ was 2 to 20% from the measured one, and a soft crystal's coefficients, or those whose electrons' and atoms' parts largely cancel, can be much further off."}, "notes": ["The coefficients are the independent ones of one domain, in Voigt's notation, with x along a and y in the plane of a and b. e is for a held strain, and d for a free crystal.", "The remaining notes are on the crystal's structure and ground state.", "The gap in r²SCAN is typically 20 to 30% too narrow, by our tests."], "caution": "Some of these results are doubtful; see the notes after them.", "values": {"largest_longitudinal_e_C_per_m2": 0.12, "largest_longitudinal_d_pC_per_N": 0.8, "largest_shear_d_pC_per_N": 1.4, "size_of_hydrostatic_d_pC_per_N": 0.0, "largest_longitudinal_g_mV_m_per_N": 8.5, "largest_thickness_coupling_k2_percent": 0.1, "largest_shear_thickness_coupling_k2_percent": 0.2, "largest_clamped_film_e31f_C_per_m2": 0.1, "largest_harvesting_figure_GPa": 0.1, "e_C_per_m2": {"e14": 0.1, "e36": 0.1}, "d_pC_per_N": {"d14": 1.4, "d36": 1.4}, "elastic_constants_GPa": {"C11": 141, "C12": 62.7, "C13": 62.7, "C33": 141, "C44": 71.2, "C66": 71.2}}, "structure": {"cell": {"a": 5.459, "c": 10.918}, "sites": [["Ga", "2a", 0, 0, 0], ["Ga", "4d", 0, 0.5, 0.25], ["Al", "2b", 0, 0, 0.5], ["P", "8i", 0.2502, 0.2502, 0.375]], "relaxed_in": "r²SCAN", "starting_structure": "a calculated one from the Alexandria database"}, "ground_state": {"method": "r²SCAN", "program": "dft", "energy_above_hull_meV_per_atom": 3, "magnetic_order": "none"}, "notes_on_the_results": {"notes": ["The longitudinal e is largest in size along (x, y, z) = (0.58, 0.58, 0.58), at +0.12 C/m². Of that, +0.86 comes from the electrons with the atoms held, and −0.74 from the atoms' shifts.", "A plate's most nearly longitudinal thickness vibration has a coupling k² of up to 0.1%, with the plate's normal along (x, y, z) = (0.58, 0.58, 0.58). Along it, the static permittivity with the cell held is 10.9, and the stiffness against stretching is 184 GPa. A shear thickness vibration's k² is up to 0.2%, with the normal along the lattice's [110].", "In a film that its substrate holds in the plane, the transverse coefficient e₃₁,f, which is the charge on its faces for a stretch in the plane, is up to 0.10 C/m² in size, with the film's normal along a. The harvesting figure e₃₁,f²/ε is up to 0.1 GPa, with the normal along a, where the film's relative permittivity is 10.9.", "In size, the largest longitudinal d is 0.8 pC/N, along (x, y, z) = (0.58, 0.58, 0.58). The largest voltage coefficient g of a plate with electrodes on its faces, which is d over the free crystal's permittivity, both along its normal, is 8.5 mV m/N, along (x, y, z) = (0.58, 0.58, 0.58). The largest shear coefficient of any cut is 1.4 pC/N in size, with the field along a, and the shear in the plane normal to the field. The crystal isn't polar, so an equal pressure on all sides gives no polarisation.", "The electrons' and the atoms' parts largely cancel, so e and the figures that follow from it are rough."]}, "run_times": {"this_property": ["r²SCAN DFPT Γ-point phonons, permittivity and Born charges with their ground state (8 atoms, 5×5×5 k-mesh, 6×6×6 k-mesh for the field's response in a reduced basis): 2.1 min on 16 vCPUs (AMD EPYC).", "r²SCAN single point with Berry-phase polarisation, 5 runs (8 atoms, 6×6×6 k-mesh): 23 to 36 s each on 4 vCPUs (Intel Xeon), summing to 2.6 min.", "Together these used 44 vCPU-minutes."]}}